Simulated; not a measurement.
{"formula": "MnBr2·2H2O", "space_group": "C2/m", "property": "relaxed structure and formation energy", "method": {"name": "r²SCAN+U+rVV10 (U = 1.7 eV on Mn)", "program": "dft", "known_error": "On molecular and organic crystals with hydrogen in our tests, none with a Hubbard U, it put 14 formation energies 0.1 eV per atom below their measured enthalpies, and made volumes 5% too small, on average. Its competing phases and elements may have used one too. Put on one zero, their energies agreed within 0.13 meV per atom in nine of ten, but about one magnetic run in fifty ended in another state."}, "notes": ["The hull is built from a list of measured and predicted phases of these elements, in the same method. Most of those were relaxed by a learned potential and then loosely by DFT, which in a few left the potential's cell as it was.", "The energies of the metals with a U, and of O₂, F₂ and Cl₂, each have a shift that is fitted to measured formation enthalpies.", "The formation energy leaves out zero-point energy, which matters with so much hydrogen.", "Our list of phases has no other structure of this formula, so none was compared.", "Its gap is called direct or indirect in the zone of the magnetic cell, which is 4 times as large as the crystal's primitive cell and folds its bands.", "In our tests on oxides of divalent Mn or Ni, the gap in r²SCAN with a U was mostly too narrow, by up to 1.8 eV.", "r²SCAN+U+rVV10 can choose the wrong magnetic order, or give one to a crystal that really has none."], "values": {"formation_energy_eV_per_atom": -1.158, "energy_above_hull_meV_per_atom": 0, "band_gap_eV": 4.13, "gap_is_direct": false, "least_direct_gap_eV": 4.29, "density_g_per_cm3": 3.22, "volume_Å3_per_atom": 14.37, "magnetic_order": "antiferromagnetic", "kind_of_order_is_decided_in_this_method": true, "net_moment_μB_per_formula_unit": 0.0, "dimensions_of_bonding": 1, "is_polar": false, "nearest_neighbours_Å": {"O–H": 0.97, "Mn–O": 2.12, "H–Br": 2.37}, "neighbours": {"Mn": "2 O at 2.12 Å (180° apart) and 4 Br (2 at 2.67 and 2 at 2.74 Å) [MnO₂Br₄ octahedron]", "O": "2 H at 0.97 Å (107° apart) and 1 Mn at 2.12 Å", "H": "1 O at 0.97 Å, facing 1 Br at 2.37 Å (O–H···Br 169°)", "Br": "2 H at 2.37 Å (bonded to other atoms) and 2 Mn at 2.67 and 2.74 Å (Mn–Br–Mn 91°)"}, "shortest_distances_of_other_pairs_Å": {"Mn–Mn": 3.86}, "lowest_mixture_of_other_formulas": [{"formula": "MnBr2·4H2O", "space_group": "P2_1/c", "share_of_atoms": 0.833, "formation_energy_eV_per_atom": -1.139, "structure_is_from": "the Materials Project"}, {"formula": "MnBr2", "space_group": "P-3m1", "share_of_atoms": 0.167, "formation_energy_eV_per_atom": -1.259, "structure_is_from": "the Materials Project"}], "energy_above_that_mixture_meV_per_atom": 0}, "measured": ["Measured: density 3.102 g/cm³ (CoCl2·2H2O type, monoclinic, 298 K, X-ray density).", "Measured: density 3.102 g/cm³ (single crystal, 298 K, X-ray density, X-ray Weissenberg)."], "structure": {"cell": {"a": 7.644, "b": 8.841, "c": 3.861, "beta": 97.43}, "sites": [["Mn", "2a", 0, 0, 0], ["O", "4g", 0, 0.2399, 0], ["H", "8j", 0.0784, 0.3053, 0.1524], ["Br", "4i", 0.2505, 0, 0.5514]], "relaxed_in": "r²SCAN+U+rVV10 (U = 1.7 eV on Mn)", "before_relaxation": {"source": "a calculated one from the Materials Project", "space_group": "C2/m", "cell": {"a": 8.045, "b": 8.921, "c": 3.964, "beta": 100.41}, "sites": [["Mn", "2a", 0, 0, 0], ["O", "4g", 0, 0.242, 0], ["H", "8j", 0.0822, 0.3077, 0.1443], ["Br", "4i", 0.2414, 0, 0.5766]]}}, "notes_on_the_results": {"notes": ["DFT reaches this structure both by itself and after a learned potential has taken the relaxation's first steps. No distortion of lower symmetry was looked for, except any that an order of spins or orbitals brings, so the crystal may be unstable against one.", "Through its 2 O and 4 Br, Mn shares edges with 2 Mn.", "The strongest bonds, judged by their lengths, form chains, and the shortest contact between those is H–Br at 2.37 Å. Between atoms other than H it is O–Br at 3.33 Å.", "The formation energy is relative to Mn's fitted energy, O₂'s fitted energy, H₂ molecules and solid Br₂.", "Occupations of the d shells' natural orbitals, out of 1 for each spin, with U = 1.7 eV on Mn: Mn, majority 1.00 × 4, 0.99 and minority 0.09 × 2, 0.03, 0.02 × 2."]}, "run_times": {"relaxation_and_ground_state": ["r²SCAN+U+rVV10 single point, 8 runs (spin-polarised): from 7 s (9 atoms, 90 k-points, light settings) to 9 s (9 atoms, 128 k-points, light settings) on 4 vCPUs (AMD EPYC), summing to 65 s.", "r²SCAN+U+rVV10 single point, 5 runs (spin-polarised, light settings): from 4 s (18 atoms, 45 k-points) to 9 s (36 atoms, 32 k-points) on 16 vCPUs (AMD EPYC), summing to 32 s.", "r²SCAN+U+rVV10 relaxation, 8 runs (spin-polarised): from 4 s (9 atoms, 54 k-points, 2 steps) to 28 s (36 atoms, 96 k-points, 4 steps) on 16 vCPUs, summing to 1.7 min.", "r²SCAN+U+rVV10 single point with band energies, 3 runs (36 atoms, 96 k-points, spin-polarised): from 21 s (bands at 15 k-points) to 27 s (bands at 54 k-points) on 16 vCPUs (AMD EPYC), summing to 71 s.", "Together these used 59 vCPU-minutes."]}}